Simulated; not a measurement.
{"formula": "CdGa2O4", "space_group": "Fd-3m", "property": "Bader charges", "method": {"name": "r²SCAN, with Bader's analysis of the density", "program": "our DFT code", "known_error": "In our tests on over 100 crystals, our DFT code's and VASP's mean charges of an element differed by 0.01 e in the median, and by about 0.3 e at most, in perchlorates, where our DFT code's match a calculation with all the electrons."}, "notes": ["A Bader charge is not an oxidation state: in a salt it's usually smaller, and in an alloy it also counts how the atoms share the space.", "Our own script averages the atoms' charges, and gives any maximum of the density on a bond between two like atoms of a non-metal or metalloid to those atoms.", "The remaining notes are on the crystal's structure and ground state.", "The gap of an oxide of Zn, Cd, In or tetravalent Sn in r²SCAN is often half the real one."], "caution": "The crystal's structure or ground state is in some doubt; see the notes after the results.", "values": {"mean_charges_e": {"Cd": 1.27, "Ga": 1.98, "O": -1.31}, "mean_basin_volumes_Å3": {"Cd": 16.2, "Ga": 7.3, "O": 12.3}}, "structure": {"origin_choice": 2, "cell": {"a": 8.613}, "sites": [["Cd", "8a", 0.125, 0.125, 0.125], ["Ga", "16d", 0.5, 0.5, 0.5], ["O", "32e", 0.2681, 0.2681, 0.2681]], "relaxed_in": "r²SCAN", "starting_structure": "a calculated one from the Materials Project"}, "ground_state": {"method": "r²SCAN", "program": "our DFT code", "energy_above_hull_meV_per_atom": 0, "magnetic_order": "none"}, "notes_on_the_results": {"notes": ["The remaining notes are on the crystal's structure and ground state.", "Learned potentials relaxed some other structures of this formula and put them higher, and DFT didn't calculate them, so one may still be lower."]}, "run_times": {"this_property": ["Our DFT code, r²SCAN single point with Bader charges (14 atoms, 6×6×6 k-mesh): 14 s on 4 vCPUs (AMD EPYC)."]}}